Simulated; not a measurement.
{"series": "The resistance of the Σ15 (5-12)[11-2] symmetric tilt boundary in cubic conductors", "what_changes": "the conductor, and with it any crystal structure and the boundary's lowest form, such as which element lies on its plane", "about": "These values are gathered from the members' own records, and the series may have further members that aren't given here. A pair of members is compared in the methods that have both. The methods disagree on it if two put it in opposite orders, each by more than any stated margin, and it's otherwise too close to tell if one is within that margin. Signs are counted likewise. A percentage is null where the mean size is within the margin. Agreement between methods doesn't show that they're right.", "quantities": [{"quantity": "the specific resistance at 300 K, in fΩ m²", "methods_and_checks": [{"for": ["Cu (fcc)", "Ag (fcc)", "Al (fcc)", "Mo (bcc)", "Nb (bcc)", "Rh (fcc)"], "about": "Landauer transmission from plane-wave DFT, in r²SCAN, PBEsol and LAK (the meta-GGA of Lebeda, Aschebrock and Kümmel), across one flat, ordered boundary that r²SCAN relaxed from potentials' proposals. The resistance leaves out the perfect crystals' ballistic one. This method missed its lab check. As a share of what measured polycrystals show for each boundary crossed, which is itself uncertain by up to twofold, the median resistance of clean coincidence boundaries was about 90% in Al, 20% in Cu and 20% in Ni. Against less certain measurements it was about 50% in Au and 80% in Mo. Aluminium's coherent twin resisted 9 times as much as in its one measurement, in each of two programs. Earlier studies by this method missed too, as real boundaries in bulk metals resisted more than the calculated ones."}, {"for": ["Al3Sc (L12)", "CoSi2 (fluorite)", "NiAl (CsCl type)", "NiSi2 (fluorite)", "RuAl (CsCl type)", "TiN (rock salt)"], "about": "Landauer transmission from plane-wave DFT, in r²SCAN, PBEsol and LAK (the meta-GGA of Lebeda, Aschebrock and Kümmel), across one flat, ordered boundary that r²SCAN relaxed from potentials' proposals. The resistance leaves out the perfect crystals' ballistic one. We found no usable measurement of the resistance of a boundary or fault in such a compound. On elemental metals' clean boundaries this method missed its lab check, as in earlier studies, since real polycrystals resisted up to several times as much."}, {"for": ["Au (fcc)", "Ir (fcc)", "W (bcc)"], "about": "Landauer transmission from plane-wave DFT, in r²SCAN, PBEsol, LAK (the meta-GGA of Lebeda, Aschebrock and Kümmel) and PBEsol+SOC (with spin–orbit coupling), across one flat, ordered boundary that r²SCAN relaxed from potentials' proposals. The resistance leaves out the perfect crystals' ballistic one. This method missed its lab check. As a share of what measured polycrystals show for each boundary crossed, which is itself uncertain by up to twofold, the median resistance of clean coincidence boundaries was about 90% in Al, 20% in Cu and 20% in Ni. Against less certain measurements it was about 50% in Au and 80% in Mo. Aluminium's coherent twin resisted 9 times as much as in its one measurement, in each of two programs. Earlier studies by this method missed too, as real boundaries in bulk metals resisted more than the calculated ones."}, {"for": ["CoAl (CsCl type)"], "about": "The resistance leaves out the perfect crystals' ballistic one. We found no usable measurement of the resistance of a boundary or fault in such a compound. On elemental metals' clean boundaries this method missed its lab check, as in earlier studies, since real polycrystals resisted up to several times as much."}, {"for": ["IrAl (CsCl type)"], "about": "Landauer transmission from plane-wave DFT, in r²SCAN, PBEsol, LAK (the meta-GGA of Lebeda, Aschebrock and Kümmel) and PBEsol+SOC (with spin–orbit coupling), across one flat, ordered boundary that r²SCAN relaxed from potentials' proposals. The resistance leaves out the perfect crystals' ballistic one. We found no usable measurement of the resistance of a boundary or fault in such a compound. On elemental metals' clean boundaries this method missed its lab check, as in earlier studies, since real polycrystals resisted up to several times as much."}, {"for": ["Pd (fcc)", "V (bcc)"], "about": "The resistance leaves out the perfect crystals' ballistic one. This method missed its lab check. As a share of what measured polycrystals show for each boundary crossed, which is itself uncertain by up to twofold, the median resistance of clean coincidence boundaries was about 90% in Al, 20% in Cu and 20% in Ni. Against less certain measurements it was about 50% in Au and 80% in Mo. Aluminium's coherent twin resisted 9 times as much as in its one measurement, in each of two programs. Earlier studies by this method missed too, as real boundaries in bulk metals resisted more than the calculated ones."}, {"for": ["Pt (fcc)"], "about": "The resistance leaves out the perfect crystals' ballistic one. This method missed its lab check. As a share of what measured polycrystals show for each boundary crossed, which is itself uncertain by up to twofold, the median resistance of clean coincidence boundaries was about 90% in Al, 20% in Cu and 20% in Ni. Against less certain measurements it was about 50% in Au and 80% in Mo. Aluminium's coherent twin resisted 9 times as much as in its one measurement, in each of two programs. Earlier studies by this method missed too, as real boundaries in bulk metals resisted more than the calculated ones."}], "members": [{"member": "Cu (fcc)", "r²SCAN": 0.128, "PBEsol": 0.127, "LAK": 0.132}, {"member": "Ag (fcc)", "r²SCAN": 0.124, "PBEsol": 0.132, "LAK": 0.121}, {"member": "Al (fcc)", "r²SCAN": 0.305, "PBEsol": 0.271, "LAK": 0.314}, {"member": "Al3Sc (L12)", "r²SCAN": 1.49, "PBEsol": 1.48, "LAK": 1.51}, {"member": "Au (fcc)", "r²SCAN": 0.215, "PBEsol": 0.229, "LAK": 0.202, "PBEsol+SOC": 0.255}, {"member": "CoAl (CsCl type)"}, {"member": "CoSi2 (fluorite)", "note": "Few or none of the search's random starts led straight to this form, so a lower one may well exist.", "r²SCAN": 1.84, "PBEsol": 1.76, "LAK": 1.93}, {"member": "Ir (fcc)", "r²SCAN": 0.505, "PBEsol": 0.496, "LAK": 0.53, "PBEsol+SOC": 0.547}, {"member": "IrAl (CsCl type)", "note": "In the transmission's longer slab r²SCAN leaves a force of 0.23 eV/Å on a relaxed atom.", "r²SCAN": 6.17, "PBEsol": 5.66, "LAK": 7.6, "PBEsol+SOC": 6.8}, {"member": "Mo (bcc)", "r²SCAN": 0.911, "PBEsol": 0.874, "LAK": 0.959}, {"member": "Nb (bcc)", "r²SCAN": 0.589, "PBEsol": 0.573, "LAK": 0.607}, {"member": "NiAl (CsCl type)", "r²SCAN": 0.546, "PBEsol": 0.531, "LAK": 0.572}, {"member": "NiSi2 (fluorite)", "r²SCAN": 3.58, "PBEsol": 2.97, "LAK": 3.96}, {"member": "Pd (fcc)"}, {"member": "Pt (fcc)"}, {"member": "Rh (fcc)", "r²SCAN": 0.333, "PBEsol": 0.34, "LAK": 0.325}, {"member": "RuAl (CsCl type)", "r²SCAN": 0.944, "PBEsol": 0.909, "LAK": 0.994}, {"member": "TiN (rock salt)", "r²SCAN": 2.37, "PBEsol": 2.29, "LAK": 2.45}, {"member": "V (bcc)"}, {"member": "W (bcc)", "r²SCAN": 1.36, "PBEsol": 1.27, "LAK": 1.5, "PBEsol+SOC": 1.48}]}]}